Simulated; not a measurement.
{"material": "amorphous Ge₂₁S₄₄Te₃₅", "nominal_atomic_percent": {"Ge": 21.0, "S": 44.0, "Te": 35.0}, "how_its_cells_were_made": "A learned potential (a NEP) cooled 6 melts of about 100 atoms (starting temperature 1200 K) at 0.7 K/ps, under 0.3 GPa, and another, PET-MAD, annealed them. VASP, in r²SCAN+rVV10 without spin, then relaxed each glass's atoms and volume at 0 K. The melts were cooled under a load, which was chosen to bring six trial glasses near their measured densities. So fast a quench leaves more disorder than a real glass has, and the composition may really crystallise or unmix.", "caution": "Some of these results are doubtful; see the notes after them.", "cells": 6, "density": {"method": "The volume that VASP's r²SCAN+rVV10 gave after the learned potential's quench.", "known_error": "It was about 4% under the measured density in 32 chalcogenide glasses and films.", "g_per_cm3": 3.96}, "thermal_conductivity": {"method": "Calculated by the harmonic theory of Allen and Feldman, in r²SCAN+rVV10 without spin, by our plane-wave PAW DFT code. That relaxed each cell's atoms again at its volume, to 0.003 eV/Å, and found its force constants by perturbation theory, at 300 eV and Γ. They were interpolated to 4×4×4 wavevectors, with the long-ranged forces of the Born charges. Those forces are left out in cells 3 and 4, and the levels there are smeared by 0.05 eV. A mode's diffusivity sums its couplings to the others by the heat flux, and we gave that sum's delta function a Gaussian's standard deviation of 0.44 to 0.47 meV, which is four spacings of the lower half of the modes. The modes have Bose–Einstein statistics, and the structure is frozen at every temperature. Anharmonicity, the long free paths of sound waves, any electrons' heat and a film's interfaces are left out.", "known_error": "It usually reads low, and it failed its check on changes. For about 35 chalcogenide glasses and films at room temperature, it gave a median of about 0.75 of the measured value, and 0.6 to 1.15 for eight in ten. Most bulk selenides read about 0.7, as did Ge₂Sb₂Te₅, the best-measured film, while one laboratory's films and two Te-rich glasses mostly read high. It followed the changes among bulk Ge–Ga–Se glasses, but among like tellurides it did worse than assuming none. Other temperatures are unchecked, and many such glasses soften or crystallise below 600 K.", "numerical_tests": "In tests on about ten chalcogenide cells, another k-point moved the value at 300 K by up to 4%, and the recommended 500 eV by about 1% at most. Leaving out the Born charges' forces lowered it by 2 to 6%. VASP's force constants, with our own sum, gave 7% more in one cell. Twice the atoms moved GeSe₂'s by −1 ± 3%.", "cautions": ["Some of these results are doubtful; see the notes after them."], "at_300_k_w_per_m_k": 0.149, "its_standard_error_over_the_cells": 0.003, "by_cell_at_300_k_w_per_m_k": {"1": 0.146, "2": 0.16, "3": 0.138, "4": 0.155, "5": 0.14, "6": 0.152}, "thermal_diffusivity_at_300_k_mm2_per_s": 0.121, "by_temperature_w_per_m_k": {"100 K": 0.127, "150 K": 0.138, "200 K": 0.143, "250 K": 0.147, "300 K": 0.149, "400 K": 0.151, "500 K": 0.152, "600 K": 0.152}, "notes_on_the_results": {"cautions": ["In cells 2 and 3, some interpolated modes away from Γ are imaginary, and are left out.", "Cell 3: Its response to a field was very uneven, or off by over 10% by the program's estimate, so it was run again without the field."]}}, "minimum_thermal_conductivity": {"method": "Cahill and Pohl's formula, for comparison, with the speeds of sound from Voigt's averages of VASP's r²SCAN+rVV10 elastic constants. For those a learned potential proposed how the ions follow a strain.", "known_error": "It reads high. For about 35 chalcogenides, the value at 300 K was a median 1.3 times the measured one, and 1.1 to 2.1 for eight in ten. Such cells' Young's moduli average about 14% under the measured ones, so the speeds are probably a little low.", "longitudinal_and_transverse_speeds_km_per_s": [2.38, 1.3], "at_300_k_w_per_m_k": 0.28, "at_high_temperature_w_per_m_k": 0.28}, "thermodynamics": {"method": "Our harmonic sums over the same r²SCAN+rVV10 modes of our DFT code, at constant volume.", "known_error": "They weren't checked against measurements. They leave out anharmonicity, expansion, the glass transition and the configurational entropy.", "heat_capacity_j_per_g_k": {"100 K": 0.21, "150 K": 0.255, "200 K": 0.282, "250 K": 0.299, "300 K": 0.309, "400 K": 0.32, "500 K": 0.326, "600 K": 0.329}, "vibrational_entropy_at_300_k_j_per_k_and_mole_of_atoms": 38.3, "zero_point_energy_mev_per_atom": 33.3}, "vibrations": {"method": "Our sums over the same harmonic r²SCAN+rVV10 modes and Allen–Feldman diffusivities of our DFT code, with the cells pooled. A participation ratio is 1 where all atoms share a mode's energy equally.", "known_error": "They weren't checked against measurements. In four cells of various glasses, VASP's wavenumbers agreed within about 5 cm⁻¹ (root mean square). So small a cell describes the lowest band poorly, and overstates a localised mode's participation ratio.", "columns": ["per cent of the modes", "their mean diffusivity in mm²/s", "per cent of the conductivity at 300 K", "their mean participation ratio at Γ", "per cent of the infrared intensity at Γ, by the Born charges of cells 1, 2, 5 and 6"], "by_wavenumber_per_cm": {"0 to 50": [16.7, 0.279, 41.7, 0.31, 1.2], "50 to 100": [20.5, 0.17, 31.0, 0.36, 3.1], "100 to 150": [16.4, 0.096, 13.7, 0.29, 6.1], "150 to 200": [13.9, 0.042, 4.9, 0.18, 6.3], "200 to 250": [3.7, 0.018, 0.6, 0.09, 3.4], "250 to 300": [0.9, 0.002, 0.0, 0.03, 2.0], "300 to 350": [9.0, 0.026, 1.7, 0.09, 24.5], "350 to 400": [11.6, 0.061, 4.9, 0.18, 38.1], "400 to 450": [7.2, 0.033, 1.5, 0.13, 15.3], "450 to 500": [0.1, 0.0, 0.0, 0.02, 0.0], "500 to 550": [0.1, 0.0, 0.0, 0.02, 0.0]}}, "dielectric_response": {"method": "Perturbation theory in r²SCAN+rVV10 by our DFT code, on one shifted k-point, with the ions' part from the harmonic modes at Γ. One soft mode can dominate that part in a cell, so these are medians over cells 1, 2, 5 and 6.", "known_error": "These weren't checked against measurements, and defect levels in a quenched cell's gap can inflate them. In 99 chalcogenide cells the electronic constant was a median 6% above that of a method in VASP, and the static one 9%. In cells 1 and 2, the program warned that the k-points may be too few for this response.", "electronic_dielectric_constant": 7.57, "static_dielectric_constant": 11.5, "mean_born_charges_e": {"Ge": 2.75, "S": -1.5, "Te": 0.22}}, "notes_on_the_results": {"caution": ["Some or all of this glass's cells have partly unmixed, into domains about as wide as a cell. So the values can depend on the cell's size, and needn't be a uniform glass's. "]}, "run_times": ["r²SCAN+rVV10 relaxation, perturbation theory with a field and Allen–Feldman sums in our DFT code, 5 runs (100 atoms): 782 to 1,125 s each on 16 vCPUs (AMD EPYC).", "r²SCAN+rVV10 relaxation, perturbation theory and Allen–Feldman sums in our DFT code, 2 runs (100 atoms): 608 to 711 s each on 16 vCPUs (AMD EPYC)."]}